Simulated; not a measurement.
{"formula": "LiScGa2Cl6", "space_group": "P2_1/c", "property": "band gap", "method": {"name": "HSE06, without phonons or spin–orbit coupling, but for the values that name the coupling", "program": "dft", "known_error": "In our tests on 31 oxides and halides of Zn, Cd, Ga, In, Ge, Sn or Sb, HSE06's gap was nearly always narrower than the measured one, by 0.55 eV on average."}, "notes": ["HSE06's band edges were sought on its k-mesh, at points where the ground state's bands lie at or near their edges, and where its own levels pointed to a narrower gap. So a place that symmetry doesn't fix is usually taken from those bands, and is only rough.", "Coordinates of k are in the reciprocal axes of the conventional cell."], "structure": {"cell": {"a": 6.809, "b": 7.113, "c": 11.898, "beta": 124.35}, "sites": [["Li", "2a", 0, 0, 0], ["Sc", "2d", 0.5, 0, 0.5], ["Ga", "4e", 0.2239, 0.0735, 0.738], ["Cl", "4e", 0.1609, 0.1935, 0.4606], ["Cl", "4e", 0.2632, 0.7092, 0.4556], ["Cl", "4e", 0.3414, 0.0187, 0.2532]], "relaxed_in": "r²SCAN", "starting_structure": "a calculated one from the Alexandria database"}, "values": {"band_gap_eV": 4.0, "gap_type": "indirect", "valence_top_at": "near k = (0, 0.33, 0)", "conduction_bottom_at": "zone-boundary point k = (0.5, 0, 0)", "least_direct_gap_eV": 4.15, "least_direct_gap_at": "zone-boundary point k = (0.5, 0, 0)", "band_gap_with_spin_orbit_eV": 4.0}, "ground_state": {"method": "r²SCAN", "program": "dft", "energy_above_hull_meV_per_atom": 87, "band_gap_eV": 3.18, "magnetic_order": "none"}, "notes_on_the_results": {"notes": ["Spin–orbit coupling doesn't change the gap in r²SCAN on this structure, and so is taken not to change HSE06's."]}, "run_times": {"this_property": ["HSE06 single point with band energies (20 atoms, 12 k-points, bands at 8 k-points): 34 s on 16 vCPUs (Intel Xeon).", "r²SCAN+SOC single point with band energies (20 atoms, 24 k-points, with a search for the band edges over many further k-points): 25 s on 16 vCPUs (Intel Xeon).", "Together these used 16 vCPU-minutes.", "Of these, the runs added for a study of the band edges with spin–orbit coupling (methods run: r²SCAN+SOC) used 6.7 vCPU-minutes.", "A calculation may also rest on runs that weren't added for it."]}}